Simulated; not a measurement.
{"formula": "PuTiO5", "space_group": "C2/m", "property": "magnetic ground state among collinear orders", "method": {"name": "r²SCAN", "program": "dft", "known_error": "On compounds of Ce, Yb and the actinides in our tests, it told rightly whether a magnet has a net moment or is an antiferromagnet in 29 of 41, and gave moments to 30 of 43 that have no magnetic order."}, "notes": ["The moments are spins alone, and a site's is that within a sphere whose radius is about 0.4 of its atom's shortest bond.", "A label such as O3 counts that element's sites, in the structure's order.", "The values with spin–orbit coupling rest on a further run, with no atom moved and the spins started along c. All the others leave it out. A small change in an actinide's spin doesn't show that the coupling matters little.", "A partly filled 5f shell has several states in r²SCAN, and a calculation can end in one that is up to 0.1 eV per atom above the lowest, with another gap and another ranking of the magnetic orders. An order of the 5f electrons can distort a crystal far more here than it really does: in our tests it strained a cubic one by 3.5%.", "The moments on plutonium are the spins alone, without the orbital moment, which opposes the spin and is usually as large or larger. The real moments on plutonium, and their order, may be quite different, or they may vanish.", "r²SCAN puts the filled 5f levels of plutonium too high and the empty ones too low, so the real gap may be much wider than r²SCAN's, as it was by 1.5 to 2 eV in our tests of three dioxides."], "caution": "Some of these results are doubtful; see the notes after them.", "structure": {"cell": {"a": 9.956, "b": 3.71, "c": 6.292, "beta": 129.17}, "sites": [["Pu", "2a", 0, 0, 0], ["Ti", "2d", 0, 0.5, 0.5], ["O", "2c", 0, 0, 0.5], ["O", "4i", 0.2322, 0, 0.2825], ["O", "4i", 0.4637, 0, 0.1614]], "relaxed_in": "r²SCAN", "starting_structure": "a calculated one from the Alexandria database"}, "values": {"magnetic_order": "antiferromagnetic", "kind_of_order_is_decided_in_this_method": true, "net_moment_μB_per_formula_unit": 0.0, "site_moments_μB": {"Pu": [1.8, -1.8], "O3": [0.04, -0.04], "O2": [0.11, -0.11]}, "with_spin_orbit": {"sizes_of_spin_moments_μB": {"Pu": 1.63}}, "without_it_on_the_same_k_points": {"sizes_of_spin_moments_μB": {"Pu": 1.8}}, "list_of_orders_from_another_structure_or_filling": [{"order": "the ground state's order (spins opposed in none of the Pu–Pu pairs at 3.73 Å, half at 5.37 Å and all at 6.33 Å)", "energy_meV_per_magnetic_atom": -52}, {"order": "parallel spins", "energy_meV_per_magnetic_atom": 0}, {"order": "spins opposed in half of the Pu–Pu pairs at 3.73 Å, 1/4 at 5.37 Å and none at 6.33 Å", "energy_meV_per_magnetic_atom": 0.5}, {"order": "spins opposed in none of the Pu–Pu pairs at 3.73 Å, all at 5.37 Å and none at 6.33 Å", "energy_meV_per_magnetic_atom": 1.2}, {"order": "spins opposed in all of the Pu–Pu pairs at 3.73 Å, half at 5.37 Å and none at 6.33 Å", "energy_meV_per_magnetic_atom": 32}]}, "ground_state": {"method": "r²SCAN", "program": "dft", "energy_above_hull_meV_per_atom": 94}, "notes_on_the_results": {"notes": ["By their coarse meshes of k-points, the list's energies can be several meV off.", "The crystal's relaxation began in space group Immm with 7 atoms in the primitive cell, and didn't keep that symmetry.", "Spins are parallel out to 3.71 Å, and opposed in half of the Pu–Pu pairs at 5.31 Å and in all at 6.29 Å.", "This is the lowest state found from eight collinear starts. The list's distances and energies, per Pu, are from rougher runs with fewer k-points, on the structure to which parallel spins first relaxed. With the two compared states relaxed and with the full k-points, this state lies 0.9 meV per Pu below parallel spins. The list leaves out further states, from +1.4 up.", "Parallel spins gain 91 meV per Pu by a distortion that changes the crystal's symmetry, to which an opposed order led, and the comparison allows for that. Much of that gain may come from another filling of the f orbitals, and not from the atoms' moves.", "The list is from before parallel spins gained 91 meV per Pu, so its differences hold much of that gain, and aren't couplings of the spins."]}}